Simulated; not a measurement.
{"formula": "Rb2AgFeF6", "space_group": "Fm-3m", "property": "Bader charges", "method": {"name": "r²SCAN+U (U = 2.5 eV on Fe), with Bader's analysis of the density", "program": "our DFT code", "known_error": "In our tests on over 100 crystals, our DFT code's and VASP's mean charges of an element differed by 0.01 e in the median, and by about 0.3 e at most, in perchlorates, where our DFT code's match a calculation with all the electrons."}, "notes": ["A Bader charge is not an oxidation state: in a salt it's usually smaller, and in an alloy it also counts how the atoms share the space.", "Our own script averages the atoms' charges, and gives any maximum of the density on a bond between two like atoms of a non-metal or metalloid to those atoms.", "The remaining notes are on the crystal's structure and ground state.", "In our tests on five chlorides and bromides, the gap in r²SCAN with a U was up to 1.5 eV too narrow. We have tested no fluoride, whose gap may be several eV too narrow.", "r²SCAN+U can choose the wrong magnetic order, or give one to a crystal that really has none."], "structure": {"cell": {"a": 8.665}, "sites": [["Rb", "8c", 0.25, 0.25, 0.25], ["Ag", "4a", 0, 0, 0], ["Fe", "4b", 0.5, 0.5, 0.5], ["F", "24e", 0.2759, 0, 0]], "relaxed_in": "r²SCAN+U (U = 2.5 eV on Fe)", "starting_structure": "a calculated one from the Alexandria database"}, "values": {"mean_charges_e": {"Rb": 0.91, "Ag": 0.81, "Fe": 2.11, "F": -0.79}, "mean_basin_volumes_Å3": {"Rb": 24.8, "Ag": 18.2, "Fe": 7.2, "F": 14.6}}, "ground_state": {"method": "r²SCAN+U", "program": "our DFT code", "energy_above_hull_meV_per_atom": 0, "magnetic_order": "antiferromagnetic"}, "run_times": {"this_property": ["Our DFT code, r²SCAN+U single point with Bader charges (20 atoms, 108 k-points, spin-polarised): 2.3 min on 4 vCPUs (Intel Xeon)."]}}